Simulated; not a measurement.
{"formula": "MnCl2·2H2O", "space_group": "C2/m", "property": "effective masses", "method": {"name": "r²SCAN+U+rVV10 without spin–orbit coupling or phonons, as the bare bands' conductivity masses, averaged over each edge's carriers at 300 K", "program": "The DFT code and BoltzTraP2 26.3.1", "known_error": "We have no test on magnets, whose masses depend strongly on the functional and the U."}, "notes": ["A carrier's mass is the harmonic mean over directions.", "The distance to the next band is the least at one k-point, among the states within 0.1 eV of the edge.", "The moments are held in their order, which a real crystal may have lost at 300 K. Another order, even of nearly the same energy, can halve or double a heavy mass.", "Values are capped at 50 mₑ. A heavier mass is only rough, and the interpolation's noise can make it far too light.", "These masses can depend strongly on the U, and with the same U two codes differed by a quarter in one of our tests. Real carriers in such a crystal may hop as small polarons, which are left out.", "The remaining notes are on the crystal's structure and ground state.", "In our tests on oxides of divalent Mn or Ni, the gap in r²SCAN with a U was mostly too narrow, by up to 1.8 eV.", "r²SCAN+U+rVV10 can choose the wrong magnetic order, or give one to a crystal that really has none."], "values": {"electron_mass_mₑ": 0.44, "electron_masses_by_direction_mₑ": {"at 19° from the normal to the ab plane": 0.39, "along b": 0.44, "at 19° from a": 0.49}, "electron_density_of_states_mass_mₑ": 0.43, "effective_density_of_conduction_states_at_300_K_per_cm3": 7e+18, "distance_to_the_next_conduction_band_of_its_spin_eV": 0.22, "hole_mass_mₑ": 2.5, "hole_masses_by_direction_mₑ": {"at 17° from c": 1.2, "at 17° from the normal to the bc plane": 2.8, "along b": "over 50"}, "hole_density_of_states_mass_mₑ": 6.5, "effective_density_of_valence_states_at_300_K_per_cm3": 4.2e+20, "distance_to_the_next_valence_band_of_its_spin_eV": 0.19}, "structure": {"cell": {"a": 7.232, "b": 8.659, "c": 3.666, "beta": 97.5}, "sites": [["Mn", "2a", 0, 0, 0], ["O", "4g", 0, 0.2457, 0], ["H", "8j", 0.0825, 0.3126, 0.1608], ["Cl", "4i", 0.2478, 0, 0.5517]], "relaxed_in": "r²SCAN+U+rVV10 (U = 1.7 eV on Mn)", "starting_structure": "a measured one from the Crystallography Open Database"}, "ground_state": {"method": "r²SCAN+U+rVV10", "program": "dft", "energy_above_hull_meV_per_atom": 0, "magnetic_order": "antiferromagnetic"}, "notes_on_the_results": {"notes": ["Holes: 1.22 mₑ at 17° from c, 2.81 at 17° from the normal to the bc plane and 800 along b, with a harmonic mean of 2.55. Their density-of-states mass, with all bands and valleys, is 6.51 mₑ. At the edge's own wavevector, the next band of its spin lies 0.37 eV lower. Among the states within 0.1 eV of the edge, that vertical distance falls to about 0.19 eV.", "The magnetic cell is twice as large as the crystal's primitive cell. That folds the bands, so the next band can be the same one, brought from another wavevector."]}, "run_times": {"this_property": ["r²SCAN+U+rVV10 single point with band energies, 6 runs (18 atoms, 192 k-points, spin-polarised): from 10 s (bands at 1 k-point) to 34 s (bands at 320 k-points) on 16 vCPUs (AMD EPYC), summing to 2.3 min.", "BoltzTraP2, band interpolation and Boltzmann transport (18 atoms, 8 bands, 588 irreducible k-points): 10 s on 4 vCPUs (AMD EPYC).", "Together these used 37 vCPU-minutes."]}}